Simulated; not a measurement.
{"material": "amorphous Si₆₈Al₁₈Ca₁₄ oxynitride with 25% N", "nominal_atomic_percent": {"Al": 6.99, "Ca": 5.44, "N": 15.28, "O": 45.85, "Si": 26.42}, "how_its_cells_were_made": "The learned potential PET-MAD-S 1.6 cooled 6 melts of about 99 atoms (starting temperature 3600 to 4400 K) at 79 to 96 K/ps, with its pressure corrected to DFT's, to 45% of their starting temperature, and then to 300 K in a few ps. VASP, in r²SCAN+rVV10 without spin, then relaxed each glass's atoms and volume at 0 K. Springs kept the hot anions from pairing. So fast a quench leaves more disorder than a real glass has, and the composition may really crystallise or unmix.", "cell": "Number 1 of 6. One cell's values scatter about the glass's.", "atoms_in_the_cell": {"Al": 7, "Ca": 5, "N": 15, "O": 45, "Si": 26}, "structure": {"method": "A learned potential's quench, last relaxed in r²SCAN+rVV10 by our DFT code.", "cubic_cell_side_angstrom": 10.807, "positions_angstrom": {"Al": [[0.22, 6.57, 9.13], [10.7, 1.97, 6.65], [2.1, 7.42, 7.58], [9.57, 6.77, 6.82], [3.76, 4.24, 3.98], [7.96, 5.24, 0.14], [6.64, 10.34, 9.48]], "Ca": [[5.92, 1.95, 3.66], [7.12, 8.08, 1.65], [0.61, 7.06, 1.33], [8.13, 10.49, 6.1], [1.85, 7.68, 4.49]], "N": [[5.37, 0.53, 0.1], [3.34, 2.29, 1.22], [0.71, 2.92, 0.95], [8.27, 3.66, 3.6], [4.95, 8.64, 1.28], [8.58, 5.64, 5.64], [10.49, 8.32, 10.17], [9.57, 1.45, 2.32], [2.08, 6.74, 9.31], [5.47, 2.95, 10.23], [3.31, 10.57, 7.26], [4.38, 8.23, 4.0], [3.12, 1.45, 9.34], [4.22, 0.41, 3.19], [7.61, 1.08, 9.69]], "O": [[9.88, 10.72, 9.05], [2.58, 9.92, 4.81], [9.09, 6.97, 8.53], [3.09, 2.89, 7.0], [5.27, 10.27, 5.43], [6.74, 5.41, 1.28], [0.44, 6.47, 7.3], [6.42, 5.71, 3.78], [7.2, 4.82, 9.46], [1.47, 0.98, 2.66], [6.1, 7.03, 5.85], [1.33, 8.79, 6.72], [7.58, 8.9, 9.87], [7.17, 2.27, 1.5], [2.38, 7.8, 2.29], [10.6, 7.43, 3.57], [2.27, 3.95, 3.09], [3.55, 7.45, 6.59], [7.94, 7.74, 3.92], [3.7, 5.8, 4.76], [4.55, 5.48, 9.8], [5.37, 4.1, 7.7], [10.6, 5.15, 10.17], [4.45, 6.22, 2.16], [9.62, 9.89, 3.95], [8.04, 10.0, 1.85], [9.08, 1.49, 7.32], [10.2, 3.34, 5.65], [2.95, 10.51, 0.94], [4.09, 9.62, 9.64], [0.24, 0.07, 0.54], [6.16, 10.17, 7.8], [9.36, 8.3, 5.93], [9.73, 2.61, 9.71], [7.69, 0.67, 4.14], [4.72, 3.31, 5.14], [9.05, 3.96, 0.96], [0.76, 0.54, 6.11], [5.41, 1.59, 6.92], [2.52, 3.99, 9.27], [8.6, 6.86, 0.3], [1.54, 9.99, 9.2], [0.81, 2.41, 8.04], [5.0, 3.85, 2.74], [2.42, 5.04, 0.7]], "Si": [[5.66, 4.37, 9.29], [4.97, 0.02, 6.91], [4.0, 7.76, 2.34], [4.52, 7.09, 5.35], [9.04, 4.15, 4.94], [10.39, 3.66, 10.73], [7.28, 6.5, 4.85], [1.91, 10.24, 6.27], [4.17, 1.91, 10.6], [2.92, 5.43, 9.94], [8.85, 7.91, 9.87], [2.99, 10.6, 8.93], [5.69, 5.24, 2.42], [8.67, 0.08, 2.99], [4.15, 9.94, 4.25], [4.67, 3.02, 6.71], [4.38, 9.91, 0.45], [3.01, 0.84, 2.14], [9.09, 1.33, 8.95], [8.58, 2.85, 2.2], [6.61, 1.79, 0.02], [2.24, 3.6, 1.51], [2.32, 2.67, 8.4], [0.29, 1.32, 1.59], [0.15, 9.96, 10.01], [9.47, 8.31, 4.29]]}}, "density": {"method": "The volume that VASP's r²SCAN+rVV10 gave after the learned potential's quench.", "known_error": "It was 4% from the measured density (root mean square) in 45 oxide glasses and dense films.", "g_per_cm3": 2.7}, "thermal_conductivity": {"method": "Calculated by the harmonic theory of Allen and Feldman, in r²SCAN+rVV10 without spin, by our plane-wave PAW DFT code. That relaxed the cell's atoms again at its volume, to 0.003 eV/Å, and found its force constants by perturbation theory, at 500 eV and Γ. They were interpolated to 4×4×4 wavevectors, with the long-ranged forces of the Born charges. A mode's diffusivity sums its couplings to the others by the heat flux, and we gave that sum's delta function a Gaussian's standard deviation of 1.5 meV, which is four spacings of the lower half of the modes. The modes have Bose–Einstein statistics, and the structure is frozen at every temperature. Anharmonicity, the long free paths of sound waves, any electrons' heat and a film's interfaces are left out.", "known_error": "It usually reads low, and it failed its check on films. For about 55 bulk oxide glasses at room temperature, it gave a median 0.8 of the measured value, and 0.65 to 1.1 for eight in ten. About a quarter of those were measured as diffusivities, which we multiplied by our own heat capacities. For 19 oxide and nitride films the median was 0.8 too, but that range was 0.5 to 1.6, and it predicted the changes between one laboratory's films no better than assuming none. In–Zn and In–Ga–Zn oxides read 0.45 to 0.75, and no oxide of Hf or Zr could be checked. Other temperatures are nearly unchecked, and the cold values can be much lower still, as Si₃N₄'s was at 100 K.", "at_300_k_w_per_m_k": 0.994, "along_x_y_and_z_at_300_k_w_per_m_k": [1.06, 0.923, 0.996], "by_temperature_w_per_m_k": {"100 K": 0.444, "150 K": 0.654, "200 K": 0.805, "250 K": 0.913, "300 K": 0.994, "400 K": 1.1, "500 K": 1.17, "600 K": 1.21}}, "dielectric_response": {"method": "Perturbation theory in r²SCAN+rVV10 by our DFT code, on a shifted 2×2×2 mesh, with the ions' part from the harmonic modes at Γ. One soft mode can dominate that part in a cell.", "known_error": "These weren't themselves checked against measurements. In 356 oxide cells both constants were a median 2% above those of a method in VASP, whose static constant erred by about 25% against measured oxides. That one was 1.6 to 1.8 times too high for five of nine films with much La or Zr, and only 0.4 to 0.6 of the four highest measured constants, those of Nb₂O₅, SrTa₂O₆, LaLuO₃ and a bismuth borate.", "electronic_dielectric_constant": 2.79, "static_dielectric_constant": 6.93, "mean_born_charges_e": {"Al": 2.8, "Ca": 2.38, "N": -2.13, "O": -1.8, "Si": 3.13}}, "run_times": ["r²SCAN+rVV10 relaxation, perturbation theory with a field and Allen–Feldman sums in our DFT code (98 atoms): 519 s on 16 vCPUs (AMD EPYC)."]}